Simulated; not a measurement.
{"formula": "RbLaHgCl6", "space_group": "P-31c", "property": "Bader charges", "method": {"name": "r²SCAN+rVV10, with Bader's analysis of the density", "program": "our DFT code", "known_error": "In our tests on over 100 crystals, our DFT code's and VASP's mean charges of an element differed by 0.01 e in the median, and by about 0.3 e at most, in perchlorates, where our DFT code's match a calculation with all the electrons."}, "notes": ["A Bader charge is not an oxidation state: in a salt it's usually smaller, and in an alloy it also counts how the atoms share the space.", "Our own script averages the atoms' charges, and gives any maximum of the density on a bond between two like atoms of a non-metal or metalloid to those atoms.", "The values leave out spin–orbit coupling.", "The remaining notes are on the crystal's structure and ground state.", "The gap of a halide in r²SCAN+rVV10 is typically 25 to 35% too narrow, by our tests."], "values": {"mean_charges_e": {"Rb": 0.88, "La": 2.13, "Hg": 0.97, "Cl": -0.66}, "mean_basin_volumes_Å3": {"Rb": 29.1, "La": 21.0, "Hg": 19.8, "Cl": 36.1}}, "structure": {"cell": {"a": 7.113, "c": 13.693}, "sites": [["Rb", "2b", 0, 0, 0], ["La", "2c", "1/3", "2/3", 0.25], ["Hg", "2d", "2/3", "1/3", 0.25], ["Cl", "12i", 0.0123, 0.3802, 0.6346]], "relaxed_in": "r²SCAN+rVV10", "starting_structure": "a calculated one from the Alexandria database"}, "ground_state": {"method": "r²SCAN+rVV10", "program": "our DFT code", "energy_above_hull_meV_per_atom": 101, "magnetic_order": "none"}, "notes_on_the_results": {"notes": ["The basins leave out 5% of the cell, where the density is under 0.001 electrons per bohr³."]}, "run_times": {"this_property": ["Our DFT code, r²SCAN+rVV10 single point with Bader charges (18 atoms, 75 k-points): 13 s on 16 vCPUs (Intel Xeon)."]}}